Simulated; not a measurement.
{"formula": "CoO", "space_group": "R-3m", "property": "the optical frequencies, with the atoms that move in each", "method": {"name": "lattice dynamics at Γ, starting from the crystal as relaxed in PBEsol", "program": "our DFT code", "run_in": "PBEsol", "as_run": ["Our DFT code calculated the vibrations at Γ by perturbation theory in PBEsol, for the relaxed crystal, in its magnetic order."], "in_general": "The harmonic frequencies at the zone centre of the primitive cell are calculated in the ground state's own method and magnetic order, for a metal or an insulator. They leave out the longitudinal shift, anharmonicity and the rest of the zone, so they can't show that a crystal is stable. Against 15 or more crystals' measurements, r²SCAN's and HSE06's highest frequency was typically 2 or 3% off, more if soft. Our DFT code gives the force constants, or VASP the forces on displaced atoms, from which our own scripts take them. The scripts impose the crystal's symmetry and the acoustic sum rule, and find the modes.", "caveats": ["The ground state's runs didn't search the filling of the open d or f shell, so a state of lower energy, perhaps with a gap, may have been missed."]}, "notes": ["Our DFT code calculated the vibrations at Γ by perturbation theory in PBEsol, for the relaxed crystal, in its magnetic order."], "structure": {"cell": {"a": 2.747, "c": 8.013}, "sites": [["Co", "3a", 0, 0, 0], ["O", "3b", 0, 0, 0.5]], "relaxed_in": "PBEsol", "starting_structure": "a measured one from the Crystallography Open Database"}, "values": {"lowest_optical_vibration_at_Γ_in_cm⁻¹": 356, "highest_vibration_at_Γ_without_the_longitudinal_shift_in_cm⁻¹": 372}, "notes_on_the_results": {"notes": ["Optical vibrations at Γ in cm⁻¹, each with the element that has the largest share of its kinetic energy: 356 (×2, 79% O), 372 (79% O).", "Each element's frequency in cm⁻¹, if one of its atoms moved in every primitive cell, all in step, with the other atoms held, as a root mean square over sites and directions: Co 167 and O 321. That leaves out the forces between an atom and its own copies, the nearest 2.7 Å away, so an atom that moved alone could be far faster. The root mean square of all the frequencies at Γ, with the three acoustic ones as zero, is 256 cm⁻¹."]}, "run_times": {"this_calculation": ["Our DFT code, PBEsol DFPT Γ-point phonons with their ground state (4 atoms, 6,250 k-points, spin-polarised): 33 min on 16 vCPUs (Intel Xeon)."]}}